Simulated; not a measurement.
{"formula": "C8H8O4W", "space_group": "Aea2", "property": "refractive index and optical absorption", "method": {"name": "r²SCAN+rVV10 by independent particles, moved to HSE06's gap, without excitons, local fields, phonons or spin–orbit coupling", "program": "dft", "known_error": "In our tests on three crystals of molecules or rare-gas atoms the refractive index was 6 to 9% too high, partly because their relaxed cells are denser than the measured ones."}, "notes": ["If p, d or f levels of W form a band edge, spin–orbit coupling mixes them, which can brighten a weak or forbidden transition, though not one that parity forbids, and can shrink the spread between polarisations.", "The onsets rest on HSE06's gap, which is too narrow in such crystals, and leave out excitons, which lower a real edge and so take back much of that error, or reverse it. In our two tests, that gap lay 0.3 and 0.4 eV above the measured edge of absorption.", "The remaining notes are on the crystal's structure and ground state.", "In a crystal of molecules, the gap in r²SCAN+rVV10 was typically 35 to 45% narrower than by G₀W₀ in our tests."], "caution": "Some of these results are doubtful; see the notes after them.", "structure": {"cell": {"a": 12.229, "b": 6.192, "c": 12.34}, "sites": [["W", "4a", 0, 0, -0.0008], ["H", "8b", 0.0812, 0.0643, 0.4811], ["H", "8b", 0.1457, 0.227, 0.376], ["H", "8b", 0.1689, 0.2862, 0.6226], ["H", "8b", 0.2335, 0.4514, 0.5181], ["C", "8b", 0.0643, 0.1957, 0.1157], ["C", "8b", 0.0806, 0.1686, 0.8818], ["C", "8b", 0.117, 0.218, 0.4588], ["C", "8b", 0.1672, 0.3442, 0.5399], ["O", "8b", 0.1001, 0.3083, 0.1806], ["O", "8b", 0.1257, 0.2647, 0.816]], "relaxed_in": "r²SCAN+rVV10", "starting_structure": "a measured one from the Crystallography Open Database"}, "values": {"refractive_index_at_long_wavelengths": 1.96, "electronic_permittivity": 3.85, "refractive_index_at_589_nm": 2.06, "refractive_index_at_589_nm_by_polarisation": {"along a": 1.98, "along b": 2.05, "along c": 2.14}, "birefringence_at_long_wavelengths": 0.121, "birefringence_at_589_nm": 0.156, "abbe_number": 13, "onset_of_direct_absorption_at_1_per_μm_eV": 4.18, "onset_above_band_gap_eV": 0.05, "onset_of_direct_absorption_at_10_per_μm_eV": 4.27, "direct_absorption_at_589_nm_per_μm": 0, "efficiency_of_an_ideal_solar_cell_0.5_μm_thick_by_direct_absorption_percent": 0.0}, "ground_state": {"method": "r²SCAN+rVV10", "program": "dft", "energy_above_hull_meV_per_atom": 374, "magnetic_order": "none"}, "notes_on_the_results": {"notes": ["Every transition is moved up by 0.73 eV, which makes the least direct gap 4.15 eV, as in HSE06. That is also its band gap, to within 0.02 eV.", "The transition across r²SCAN+rVV10's least direct gap, at Γ, is weak: its Kane energy 2|p|²/m is 0.29 eV, as a mean over polarisations (0.00 along a, 0.07 along b and 0.81 along c). Several states lie at each end, and the Kane energy is summed over those at one end. The first transition at that point whose mean Kane energy is 1 eV or more lies 0.12 eV higher.", "Some polarisation reaches 1 per μm at 4.16 eV, and at 4.28 eV all of them do, a spread of 0.11 eV. By axis, it is first reached at 4.28 eV along a, 4.22 eV along b and 4.16 eV along c.", "Up to 11 eV, the mean ε₂, smoothed by 0.1 eV, has 5 peaks, of which the lowest in energy and the most prominent are 16 at 4.7 eV, 8.5 at 5.8 eV, 2.5 at 7.1 eV and 3.8 at 10.1 eV.", "Spin–orbit coupling, which is left out, narrows the least direct gap by 0.12 eV, and may move the onsets by as much.", "The remaining notes are on the crystal's structure and ground state.", "Its volume ends 6% smaller than in the measured structure from which it began. The calculation leaves out thermal and zero-point expansion."]}, "run_times": {"this_property": ["HSE06 single point with band energies (42 atoms, 18 k-points, bands at 5 k-points): 52 s on 16 vCPUs (Intel Xeon).", "r²SCAN+rVV10 single point with independent-particle optics (42 atoms, 48 k-points, 24-point k-mesh for the optics, 197 bands, k·p interpolation between the k-points): 49 s on 16 vCPUs (Intel Xeon).", "r²SCAN+rVV10 single point with independent-particle optics (42 atoms, 48 k-points, 1 k-point for the optics, 71 empty bands): 23 s on 16 vCPUs (AMD EPYC).", "Together these used 33 vCPU-minutes."]}}